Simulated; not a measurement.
{"formula": "Au2GaAl", "space_group": "R3m", "property": "orbital make-up of the electronic states", "method": {"name": "r²SCAN, with Löwdin's projections of the states", "program": "our DFT code", "known_error": "In our tests on 61 crystals, our DFT code and VASP agreed within 0.05 eV on a centre and 1 point on a share nine times in ten, but another choice of orbitals often changes a share by 10 to 60% of itself, and typically moves a centre by 0.1 eV, or by 0.3 for an early metal's d and 0.7 for a metal's p."}, "notes": ["Our DFT code projects the states on free atoms' orbitals, made orthogonal by Löwdin's method, and our own script averages over energy, so counts and shares are approximate.", "A shell's centre is the mean energy of the middle 80% of its filled states, over all its element's atoms, and its marks are the means around their 10% and 90% points. Its count includes its share of the bonds, so a formally empty shell has one too.", "Energies are from the Fermi level, and states are counted down to −12 eV, or −17 for Ga 4s, Ga 4p and Al 3p. A shell may have gaps between its marks, so its centre is a mean and needn't be a level. Weight in a distant band can pull a mark far out, and the centre too.", "Densities of states are of both spins, and are converged to about 5%, except beside narrow peaks and in dips. Those at the Fermi level are averaged over about 0.1 eV, so beside a steep edge they take in its tail.", "The rest of the states lies in shells that aren't named, such as most elements' outer s, or in no orbital, as between the atoms. Most metals' empty p shells aren't projected on, so their neighbours' counts and shares take in part of that weight.", "These states are calculated without spin–orbit coupling, which would split Au 5d."], "values": {"filled_shells": {"Au 5d": {"electrons_per_atom": 9.6, "centre_eV": -5.28, "lower_mark_eV": -6.6, "upper_mark_eV": -3.8}, "Ga 4s": {"electrons_per_atom": 1.4, "centre_eV": -6.16, "lower_mark_eV": -9.6, "upper_mark_eV": -1.2}, "Ga 4p": {"electrons_per_atom": 2.1, "centre_eV": -4.22, "lower_mark_eV": -8.3, "upper_mark_eV": -0.6}, "Al 3p": {"electrons_per_atom": 2.1, "centre_eV": -4.21, "lower_mark_eV": -8.0, "upper_mark_eV": -0.8}}, "states_at_the_fermi_level_per_eV_per_atom": 0.32, "mean_states_per_eV_per_atom_in_ranges_from_the_fermi_level": {"−1.5 to 0 eV": 0.31, "−0.3 to 0 eV": 0.3, "0 to 0.3 eV": 0.34, "0 to 1.5 eV": 0.31}, "shares_at_the_fermi_level_percent": {"Ga 4p": 30, "Al 3p": 22, "Au 5d": 12, "Ga 4s": 8, "the rest": 27}, "states_at_the_fermi_level_per_eV_per_atom_of_its_element": {"Au 5d": 0.073, "Ga 4s": 0.11, "Ga 4p": 0.39, "Al 3p": 0.28}}, "structure": {"cell": {"a": 3.433, "c": 21.285}, "sites": [["Au", "3a", 0, 0, 0], ["Au", "3a", 0, 0, 0.1694], ["Ga", "3a", 0, 0, 0.4182], ["Al", "3a", 0, 0, 0.5849]], "relaxed_in": "r²SCAN", "starting_structure": "a calculated one from the Alexandria database"}, "ground_state": {"method": "r²SCAN", "program": "our DFT code", "energy_above_hull_meV_per_atom": 121, "magnetic_order": "none"}, "notes_on_the_results": {"notes": ["Within 1.5 eV of the Fermi level the density of states, per eV and atom and averaged over about 0.1 eV, is highest (0.36) at −1.40 eV. Within 1.5 eV of the Fermi level it is lowest (0.29) at +1.00 eV."]}, "run_times": {"this_property": ["Our DFT code, r²SCAN single point with density of states (4 atoms, 12×12×12 k-mesh, 22×22×22 k-mesh for the density of states): 58 s on 16 vCPUs (Intel Xeon)."]}}